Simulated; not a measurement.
{"formula": "TiOCl", "space_group": "Pmmn", "property": "relaxed structure and ground state", "method": {"name": "vdW-DF2", "program": "VASP 6.6.1", "in_general": "The crystal is relaxed with density functional theory in VASP, a plane-wave PAW code, using vdW-DF2, a nonlocal van der Waals functional, with spin. DFT starts from a learned potential's guess (PET-MAD or PET-OMat) where that lies near the starting structure, and from the starting structure too where the guess goes far. A few collinear magnetic orders are tried wherever a moment survives, and the relaxation keeps the starting symmetry unless such an order lowers it. All this is at 0 K, for perfectly ordered crystals, without zero-point energy, spin–orbit coupling or a Hubbard U. VASP gives the energies, forces and stresses, and our own optimiser moves the atoms and the cell, with the stress corrected for the finite cutoff.", "caveats": ["The ground state's runs didn't search the filling of the open d or f shell, so a state of lower energy, perhaps with a gap, may have been missed."]}, "structure": {"origin_choice": 2, "cell": {"a": 3.475, "b": 3.824, "c": 8.197}, "sites": [["Ti", "2a", 0.25, 0.25, 0.1215], ["O", "2b", 0.25, 0.75, 0.058], ["Cl", "2b", 0.25, 0.75, 0.6675]], "relaxed_in": "vdW-DF2", "starting_structure": "a measured one from the Crystallography Open Database", "before_relaxation": {"space_group": "Pmmn", "origin_choice": 2, "cell": {"a": 3.361, "b": 3.786, "c": 8.045}, "sites": [["Ti", "2a", 0.25, 0.25, 0.1193], ["O", "2b", 0.25, 0.75, 0.0554], ["Cl", "2b", 0.25, 0.75, 0.668]]}}, "values": {"volume_Å3_per_atom": 18.15, "density_g_per_cm3": 3.03, "formation_energy_eV_per_atom": -2.614, "band_gap_eV": 0.0, "magnetic_order": "antiferromagnetic", "net_spin_moment_μB_per_formula_unit": 0.0, "largest_atomic_spin_moment_μB": 0.64}, "measured": ["Measured at an unlisted temperature: a = 3.361 Å, b = 3.786 Å and c = 8.045 Å (Zhurnal Neorganicheskoi Khimii 35, 1945, 1990; COD 1534961). The relaxed volume is 6.4% larger. In the measured cell, the relaxed fractional coordinates put every atom within 0.03 Å of its measured place."], "notes_on_the_results": {"notes": ["Relaxed TiOCl: space group Pmmn, 6 atoms in the primitive cell, 18.15 Å³ per atom, 3.03 g/cm³", "Neighbours: Ti has 4 O (2 at 1.98 and 2 at 2.28 Å, the nearest two 150° apart) and 2 Cl at 2.45 Å [TiO₄Cl₂ octahedron, uneven bonds, angles 80 to 101°]. O has 4 Ti (2 at 1.98 and 2 at 2.28 Å, the nearest two 150° apart). Cl has 2 Ti at 2.45 Å (90° apart). The shortest Ti–Ti distance is 3.26 Å.", "The strongest bonds, judged by their lengths, form layers, and the shortest contact between those is Cl–Cl at 3.77 Å.", "DFT ends in this structure both from the starting structure and from a learned potential's guess.", "Formation energy: −2.614 eV per atom, from hcp Ti (space group P6_3/mmc), O₂ molecules and Cl₂ molecules.", "Magnetism: antiferromagnetic, with no net moment. Spins are opposed in half of the Ti–Ti pairs at 3.26 Å and in all at 3.47 Å. The spins form alternating (102) layers, 2.7 Å apart. The pairs that O bridges at over 140° are Ti–O–Ti at 3.82 Å (150°), all parallel. The moments within atomic spheres, whose radii are about 0.4 of each atom's shortest bond and so grow with it, are Ti ±0.64 μB.", "This is the lowest state found from ten collinear starts. On the structure relaxed from parallel spins, rougher runs with fewer k-points give the states these energies in meV per Ti, by the share of Ti–Ti pairs that are opposed: this order (half at 3.24 Å, none at 3.84 Å and half at 6.69 Å), −8.9; half at 3.24 Å, half at 3.84 Å and half at 6.69 Å, −7.2; half at 3.24 Å, all at 3.84 Å and half at 6.69 Å, −6.2; none at 3.24 Å, none at 3.84 Å and all at 6.69 Å, −0.2; parallel, 0. With each relaxed and with the full k-points, this state lies 15.8 meV per Ti below parallel spins. The list leaves out further states, from +0.8 up.", "Band gap (vdW-DF2): none, or under 0.05 eV, as the valence and conduction bands touch or nearly do. They are at most 0.02 eV apart, and the search goes no further. The density of states at the Fermi level, averaged over about 0.1 eV, is 0.40 per eV per atom."]}, "run_times": {"this_calculation": ["VASP, vdW-DF2 single point, 29 runs (light settings): from 26 s (6 atoms, 144 k-points) to 2.6 min (12 atoms, 64 k-points, spin-polarised) on 16 vCPUs, summing to 42 min.", "VASP, vdW-DF2 single point, 2 runs (24 atoms, spin-polarised, light settings): 11 min (32 k-points) and 20 min (36 k-points) on 32 vCPUs (AMD EPYC).", "The learned potential PET-OMat, finite-difference Hessian to precondition DFT's relaxation, 18 runs: from 10 s (6 atoms) to 17 s (24 atoms) on 4 vCPUs, summing to 3.5 min.", "VASP, vdW-DF2 relaxation, 17 runs: from 4.7 min (6 atoms, 180 k-points, spin-polarised, 4 steps) to 58 min (12 atoms, 96 k-points, spin-polarised, 18 steps) on 16 vCPUs, summing to 4.5 h.", "VASP, vdW-DF2 relaxation, 2 runs (24 atoms, spin-polarised): 59 min (144 k-points, 3 steps) and 91 min (48 k-points, 7 steps) on 32 vCPUs (AMD EPYC).", "VASP, vdW-DF2 single point with band energies (12 atoms, 288 k-points, bands at 165 k-points, spin-polarised): 17 min on 16 vCPUs (AMD EPYC).", "Together these used 185 vCPU-hours."]}}